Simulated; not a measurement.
{"material": "amorphous Zr₆₁Y₃₉", "nominal_atomic_percent": {"Y": 39.0, "Zr": 61.0}, "how_its_cells_were_made": "The learned potential PET-MAD-S 1.6 cooled 6 melts of about 100 atoms (starting temperature 1800 to 2000 K) at 14 to 44 K/ps, with its pressure corrected to DFT's, to 45% of their starting temperature, and then to 300 K in a few ps. VASP, in r²SCAN at one k-point, without spin, then relaxed each glass's atoms and volume at 0 K. So fast a quench leaves more disorder than a real glass has, and the composition may really crystallise or unmix.", "cell": "Number 6 of 6. One cell's values scatter about the glass's.", "atoms_in_the_cell": {"Y": 40, "Zr": 62}, "structure": {"method": "A learned potential's quench, relaxed in r²SCAN by VASP.", "cubic_cell_side_angstrom": 14.012, "positions_angstrom": {"Y": [[5.09, 13.66, 10.1], [3.51, 1.63, 5.85], [5.32, 9.45, 7.71], [13.0, 8.97, 4.38], [4.99, 6.41, 9.01], [9.92, 2.11, 6.31], [7.76, 1.93, 10.96], [2.23, 9.75, 6.01], [10.54, 6.52, 7.82], [0.18, 5.55, 9.54], [12.14, 8.63, 10.08], [4.43, 12.59, 6.95], [6.23, 3.89, 0.88], [1.91, 10.73, 2.84], [12.24, 11.97, 1.69], [8.69, 9.14, 8.84], [7.06, 12.86, 4.63], [5.96, 10.31, 10.75], [6.93, 1.25, 7.5], [12.75, 1.1, 4.95], [11.04, 13.18, 12.67], [4.06, 2.9, 8.97], [9.34, 9.7, 12.37], [12.69, 5.05, 5.73], [1.54, 6.97, 3.79], [8.46, 11.91, 1.23], [11.51, 3.32, 9.0], [6.74, 2.41, 4.15], [5.22, 6.76, 13.31], [7.7, 7.05, 11.05], [0.59, 2.53, 7.64], [2.24, 5.66, 6.92], [9.95, 0.35, 3.26], [4.53, 1.92, 12.81], [4.48, 8.09, 2.22], [8.23, 4.46, 8.82], [8.21, 12.7, 11.35], [2.62, 5.02, 12.09], [1.07, 3.45, 3.68], [0.72, 0.06, 2.54]], "Zr": [[2.77, 11.01, 9.63], [0.05, 10.81, 7.99], [0.93, 9.39, 11.58], [13.66, 6.7, 12.47], [11.15, 9.93, 6.81], [10.02, 7.76, 4.73], [8.1, 10.15, 5.91], [1.18, 2.68, 0.44], [10.78, 5.51, 11.29], [4.66, 7.36, 5.4], [11.97, 1.58, 0.96], [7.46, 8.9, 3.08], [6.56, 5.79, 3.58], [11.14, 7.38, 13.7], [0.97, 11.47, 13.8], [10.31, 10.79, 4.06], [8.04, 7.18, 0.37], [5.9, 12.76, 13.3], [0.36, 5.61, 1.1], [3.92, 4.52, 4.56], [7.59, 7.17, 6.34], [10.73, 11.61, 9.33], [13.63, 12.04, 10.78], [5.9, 4.39, 11.21], [13.06, 11.87, 5.16], [9.14, 4.75, 5.1], [10.69, 2.39, 12.15], [13.64, 8.82, 1.08], [8.48, 1.07, 0.02], [1.83, 13.95, 8.79], [8.61, 4.32, 13.06], [1.35, 13.16, 5.88], [4.88, 11.39, 1.74], [10.23, 9.1, 1.61], [9.42, 5.94, 2.27], [3.7, 2.15, 2.26], [3.18, 5.05, 1.62], [3.7, 10.56, 13.03], [2.4, 13.15, 11.65], [0.01, 0.22, 13.17], [10.02, 0.36, 9.2], [3.9, 13.28, 3.78], [2.22, 7.9, 0.02], [6.14, 4.68, 6.37], [6.45, 9.64, 13.89], [13.14, 0.9, 10.34], [7.67, 12.21, 8.3], [13.38, 3.46, 12.04], [5.05, 10.33, 4.51], [3.47, 8.15, 11.25], [5.94, 0.43, 1.65], [1.87, 8.32, 8.8], [9.28, 3.08, 1.87], [13.61, 7.82, 7.2], [12.12, 6.64, 2.69], [12.63, 13.57, 7.75], [11.72, 3.66, 3.18], [3.07, 13.66, 0.5], [1.71, 2.15, 10.96], [11.58, 4.54, 0.21], [9.94, 12.85, 6.36], [12.4, 10.1, 12.92]]}}, "density": {"method": "The volume that VASP's r²SCAN gave after the learned potential's quench.", "known_error": "Against 31 measured amorphous metals it was 3% high on average, and its root-mean-square error in a change was 9%.", "g_per_cm3": 5.56}, "resistivity": {"method": "Calculated by the Kubo–Greenwood formula, in r²SCAN without spin, by our plane-wave PAW DFT code, at 500 eV on a shifted 3×3×3 mesh. The formula's delta function is broadened to a half-width of 0.1 eV at 1/e of its height. The conductivity is averaged over the axes. The structure is VASP's relaxed one, with no thermal motion, so the temperature enters only by the Fermi function. Spin–orbit coupling, localisation beyond the cell, and a real sample's impurities, voids and surfaces are left out.", "known_error": "It narrowly missed our bar on 93 measured amorphous metals with under 40% of Mn, Fe and Co. It was about 10% low on average, and the root-mean-square error of the logarithm was 26% (32% among films), against 53% for one constant. By a split made afterwards, the 71 that are based on transition metals give 21% against 28%, with 83% of clearly different pairs in the right order, where our bar is 85%. All ten that measure over 300 µΩ cm came out at 0.4 to 0.7 of that. Only one of the 93 held nitrogen, and none was a boride or phosphide of an early transition metal.", "cautions": ["Some of these results are doubtful; see the notes after them."], "at_300_k_microohm_cm": 195.0, "at_other_broadenings_microohm_cm": {"0.05 eV": 193.0, "0.2 eV": 187.0, "0.4 eV": 176.0}, "notes_on_the_results": {"cautions": ["In this cell, Bragg reflections are stronger than in most of our glasses, and such partial order can lower the resistivity.", "In this cell, the program found no broadening at which the conductivity is level at 300 K.", "Among the checked alloys that were calculated at 100 to 200 µΩ cm, one constant did as well as this method (22%), so a small difference from another such alloy may not be real."]}}, "density_of_states": {"method": "Our sums over the same levels, in r²SCAN without spin, by our plane-wave PAW DFT code, each broadened by exp(−x²/s²) with s = 0.15 eV, and counting both spins.", "known_error": "It wasn't checked against measurements. A measured Sommerfeld coefficient is larger than the bare one, by the electrons' coupling to vibrations and spins.", "at_the_fermi_level_per_ev_and_atom": 1.2}, "run_times": ["r²SCAN ground state and Kubo–Greenwood sums in our DFT code (102 atoms): 511 s on 16 vCPUs (AMD EPYC)."]}